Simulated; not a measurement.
{"title": "Cl• taking H from (*C)₃CH, on diamond(111), with one H on each top C atom", "sort": "abstraction by a radical", "process": "chemical etching, by neutral molecules or atoms in a vacuum, with no ions, light or solvent", "equation": "(*C)₃CH + Cl(g) → (*C)₃C• + HCl(g)", "notation": "A star marks an atom that is bound to the rest of the solid, a dot a dangling bond, and (g) one molecule or atom in the gas.", "surface": "diamond(111), with one H on each top C atom.", "molecules": ["Cl, chlorine atom"], "series": [{"series": "A radical takes an atom from the surface (the surface: diamond(111), with one H on each top C atom; the site: 1; the bond: to H; the atom's end groups: H; the atom's bonds to the solid: 3)", "what_changes": "the etchant", "here": "Cl"}, {"series": "A radical takes an atom from the surface (the etchant: Cl; the atom's end groups: H; the atom's bonds to the solid: 3; the kind of bond: an end group's)", "what_changes": "the surface and its site", "here": "diamond(111), with one H on each top C atom; site 1; (*C)₃CH; bond to H"}], "method": {"slab": "The slab was cut from the bulk crystal, with 3 bilayers and an H-capped back. The lowest bilayer and its H are held. For this record DFT relaxed all but the 48 held atoms of the slab's 128 (C₉₆H₃₂), in a periodic cell of 10.06 by 10.06 Å at 120° (0.88 nm²) that is 22.5 Å high.", "dft": "Plane-wave PAW DFT, with a cutoff of 510 eV (around which the plane waves fade out), a 2×2 mesh of k-points shifted from Γ by 0.5 and 0.5 of a step, Gaussian smearing of 0.01 eV and a dipole correction. Each gas is one molecule in a box, at the same cutoff. Structures were converged on r²SCAN+rVV10's own forces, to 0.03 eV/Å unless a doubt says otherwise, by our optimiser, in which a learned potential only chooses the next point. Each energy is then a single point with a search for lower electronic states, magnetic ones included. The values in HSE06-D3(BJ), rev-vdW-DF2 and RPBE are such single points on r²SCAN+rVV10's structures, and not those methods' own minima or saddles. RPBE has no dispersion term, so can put a state that dispersion binds, as it does a large adsorbed molecule, far too high.", "search": "Paths were searched with the potential PET-MAD (PET-MAD-S 1.6, learned from r²SCAN without spin), with D3(BJ) added. From 1 choice of reacting atoms it relaxed 80 poses with the bonds half made, tried to climb from 5 of them to saddles, and drove the bonds from 10 other starts, and found 10 paths, repeats included. 2 of the lowest paths were then tried in DFT. The record gives one that runs downhill from the gas if there is one, and otherwise the lowest, preferring those without side reactions. A lower path, or another reaction altogether, may exist. Any barrier between the gas and the path's start wasn't searched for in DFT. Beside those counts, a second search from 24 new starts, with another learned potential, offered DFT one further path. The lowest product was also sought by a second search, from new starts.", "clusters": "A value “on a cluster” is the slab's in HSE06-D3(BJ), plus the named method's less HSE06-D3(BJ)'s on C4H10Cl, which is cut from each structure around the reacting atoms, with H on its 9 cut bonds. A gas is its own cluster. Those runs are the DFT code's, all-electron and scalar-relativistic, with the functionals in x2c-TZVPPall with added diffuse functions, and with no counterpoise correction. CCSD(T) is on restricted Hartree–Fock orbitals, with a frozen core and frozen natural orbitals, in x2c-TZVPPall, and MP2 adds the step to x2c-QZVPPall with diffuse functions, without extrapolating. Whatever the cluster leaves out, such as most of a molecule's binding by dispersion, stays the hybrid's. As a test of the cut, the change from r²SCAN+rVV10 to HSE06-D3(BJ) in the reaction energy differs by 0.00 eV between cluster and slab, or 1% of that value.", "zero_point_terms": "They are harmonic, from the vibrations of 6 atoms at and around the reacting bonds, with all the others held.", "warnings": "The optimiser's points go through the program's interface for dynamics, which can warn of a trajectory's energy whenever the search jumps to an unrelated structure. A real change of electronic state at a given structure shows against its single point, and is then listed as a doubt."}, "known_errors": ["For five abstractions of H from silanes and germane by H or Br atoms in the gas, whose measured activation energies are 0.03 to 0.22 eV, r²SCAN+rVV10 and HSE06-D3(BJ) gave no barrier, and CCSD(T) on r²SCAN+rVV10's paths was 67% too low, so all missed our mark.", "In a random 44 steps with a whole barrier, a harder search from another seed moved that by a mean 0.04 eV (3%), and lowered no highest saddle by over 0.05 eV, but in two it found only a barrier 0.3 or 0.5 eV (5 or 48%) higher. Of eight with a partial or stray path, it lowered one by 1.05 eV (75% of those barriers' mean). Of 11 with no barrier, it gave a saddle in one. ", "Energies are electronic ones, extrapolated to no smearing, with no zero-point, thermal or entropy terms and no spin–orbit coupling. They hold for this slab and coverage, and the slab's size wasn't varied for this case."], "doubts": ["Semilocal DFT spreads an unpaired electron too widely, which usually lowers a radical's barriers, and can remove them.", "Spin–orbit coupling is left out. It lowers a free halogen atom more than a bound one, so energies from the gas are too low, slightly for Cl and most for I.", "Some of these results are doubtful; see the notes after them."], "reacting_bonds": {"mechanism_searched": "The radical takes H from C, and leaves with it.", "site_and_mechanism": "directly", "bonds_to_form": ["Cl129–H113"], "bonds_to_break": ["C81–H113"]}, "outcome": "No saddle was found. The atoms were dragged into the product's bonding, and fell out of it when they were let go. So as far as it was followed, the step needs only the rise to the products apart. The rest of the way to the gas wasn't calculated.", "values": [{"quantity": "rise with no saddle", "definition": "The energy of the products apart less that of the path's start. r²SCAN+rVV10 found no saddle on the way. The other methods didn't test for one.", "eV": {"r²SCAN+rVV10": 1.03, "CCSD(T) on a cluster": null, "HSE06-D3(BJ)": 0.69, "rev-vdW-DF2": 1.16, "RPBE": 0.8, "ωB97M-V on a cluster": null}, "agreement": "The slab's 3 methods with dispersion span 0.47 eV, or 46% of r²SCAN+rVV10's value.", "zero_point_term_to_add_eV": {"r²SCAN+rVV10": -0.16}}, {"quantity": "adsorption energy", "definition": "The energy of the path's start less that of the reactants apart. It's negative where the gas binds, before it reacts. Only places near the reacting sites were searched.", "eV": {"r²SCAN+rVV10": -1.23, "CCSD(T) on a cluster": null, "HSE06-D3(BJ)": -0.78, "rev-vdW-DF2": -1.31, "RPBE": -1.07, "ωB97M-V on a cluster": null}, "agreement": "The slab's 3 methods with dispersion agree on the sign, and span 0.53 eV, or 43% of r²SCAN+rVV10's value. RPBE, without dispersion, has the same sign as r²SCAN+rVV10.", "zero_point_term_to_add_eV": {"r²SCAN+rVV10": 0.01}}, {"quantity": "reaction energy", "definition": "The energy of the products apart less that of the reactants apart. It's negative where the step releases energy. The surface after was relaxed from this path's end, and may not be in its lowest form.", "eV": {"r²SCAN+rVV10": -0.21, "CCSD(T) on a cluster": 0.08, "HSE06-D3(BJ)": -0.1, "rev-vdW-DF2": -0.15, "RPBE": -0.27, "ωB97M-V on a cluster": 0.01}, "agreement": "The slab's 3 methods with dispersion agree on the sign, and span 0.11 eV, or 52% of r²SCAN+rVV10's value. RPBE, without dispersion, has the same sign as r²SCAN+rVV10. CCSD(T) on a cluster has the opposite sign to r²SCAN+rVV10.", "zero_point_term_to_add_eV": {"r²SCAN+rVV10": -0.16}}], "notes": ["A separate search over sites and conformers found no product of this equation alone that lies more than 0.05 eV below this path's.", "CCSD(T) on a cluster gave no energy for the path's start. A closed shell or a doublet on the cluster can't stand for the slab's spin.", "HSE06-D3(BJ)'s values, and those on a cluster that build on them, are less sure, since the program warned of the path's start (gap may close, unstable filling).", "ωB97M-V on a cluster gave no energy for the path's start. A closed shell or a doublet on the cluster can't stand for the slab's spin."], "states": {"about": "All of these are r²SCAN+rVV10's, unless a key names another method. An atom's number is its place in the cell, and a bonded neighbour is any atom within about 1.3 times the sum of the covalent radii, which at a saddle can be a mere contact. Energies count from the surface before the step, with any arriving gas far away. Stiff vibrations are the harmonic ones above 1300 cm⁻¹, of the atoms around the reacting bonds alone. Atoms' moments are Hirshfeld's. A slab's gap and edges are those of the whole thin slab at its k-points, surface states and underside included, so they aren't the material's own. Those points omit Γ, so they can overstate even the slab's gap, and serve only to compare states. Where a molecule has no bound empty level, its LUMO is a state of its box. The dipole is the whole cell's, and is positive where its positive end is on top.", "in_order": [{"state": "the surface before the step", "is": "a minimum", "lengths_Å": {"C81–H113": 1.1}, "stiff_vibrations_per_cm": [1313, 1316, 2923], "bonded_neighbours_Å": {"C81": "H113 1.10, C80 1.53, C65 1.53, C77 1.53", "H113": "C81 1.10"}, "bader_charges_e": {"C81": 0.02, "H113": -0.04}, "gap_eV": {"r²SCAN+rVV10": 3.38, "HSE06-D3(BJ)": 3.79}, "band_edges_from_the_vacuum_eV": {"r²SCAN+rVV10": {"highest_filled": -3.97, "lowest_empty": -0.59}, "HSE06-D3(BJ)": {"highest_filled": -4.4, "lowest_empty": -0.61}}, "dipole_e_Å": -0.02}, {"state": "the arriving gas", "is": "an atom of Cl", "bonded_neighbours_Å": {"Cl129": "none"}, "bader_charges_e": {"Cl129": 0.0}, "moments_muB": {"molecule": 1.0, "Cl129": 1.0}}, {"state": "the path's start", "is": "a minimum", "energy_eV": -1.23, "lengths_Å": {"Cl129–H113": 2.42, "C81–H113": 1.1}, "stiff_vibrations_per_cm": [1305, 1342, 2932], "bonded_neighbours_Å": {"C81": "H113 1.10, C77 1.53, C80 1.53, C65 1.53", "H113": "C81 1.10", "Cl129": "none"}, "bader_charges_e": {"C81": 0.0, "H113": 0.07, "Cl129": -0.6}, "moments_muB": {"cell": 0.72, "Cl129": 0.3}, "gap_eV": {"r²SCAN+rVV10": 0.01, "HSE06-D3(BJ)": 0.01}, "dipole_e_Å": -1.24}, {"state": "the path's end", "is": "no minimum, but the point to which the atoms were dragged", "energy_eV": -0.44, "lengths_Å": {"Cl129–H113": 1.29, "C81–H113": 2.92}}, {"state": "the surface after the step", "is": "a minimum", "bonded_neighbours_Å": {"C81": "C80 1.50, C65 1.50, C77 1.50"}, "bader_charges_e": {"C81": -0.09}, "moments_muB": {"cell": 1.0, "C81": 0.59}, "gap_eV": {"r²SCAN+rVV10": 2.28, "HSE06-D3(BJ)": 3.02}, "band_edges_from_the_vacuum_eV": {"r²SCAN+rVV10": {"highest_filled": -4.09, "lowest_empty": -1.81}, "HSE06-D3(BJ)": {"highest_filled": -4.5, "lowest_empty": -1.48}}, "dipole_e_Å": -0.09}, {"state": "the leaving gas", "is": "a molecule of HCl", "lengths_Å": {"Cl129–H113": 1.28}, "stiff_vibrations_per_cm": [2972], "bonded_neighbours_Å": {"H113": "Cl129 1.28", "Cl129": "H113 1.28"}, "bader_charges_e": {"H113": 0.29, "Cl129": -0.29}, "homo_lumo_gap_eV": {"r²SCAN+rVV10": 7.77, "HSE06-D3(BJ)": 8.28}}]}, "structures": {"about": "Positions in Å of the reacting groups and the atoms that hold them, with the vacuum along +z. The minima and saddles are r²SCAN+rVV10's. The slab is periodic in its plane, so two bonded atoms may be printed a cell apart.", "the path's start": "C65 2.51 5.81 11.21; C77 0.00 5.81 11.21; C80 1.26 3.63 11.21; C81 1.25 5.09 11.70; H113 1.26 5.10 12.81; Cl129 1.52 6.39 14.83", "the surface after the step": "C65 2.51 5.81 11.23; C77 0.00 5.81 11.23; C80 1.26 3.63 11.23; C81 1.26 5.08 11.61"}, "notes_on_the_results": {"doubts": ["In the path's start the gas has no covalent bond to the surface, but has taken 0.6 of an electron from it by Bader's charges, and the gap is only 0.01 eV. Semilocal DFT favours such a transfer, so that state is probably too low."]}, "run_times": ["search for the step's paths with the learned potential PET-MAD and D3(BJ) (129 atoms): 312 s on 16 vCPUs (Intel Xeon).", "starts for a second search with the learned potential PET-MAD and D3(BJ) (129 atoms): 125 s on 8 vCPUs (AMD EPYC).", "searches for saddles and their ends with a learned potential, and not DFT (129 atoms): 30 s on one shared H100.", "single points on a second search's paths with the learned potential PET-MAD and D3(BJ) (129 atoms): 59 s on 4 vCPUs (AMD EPYC).", "r²SCAN+rVV10 relaxation, with the learned potential PET-MAD choosing the steps, 7 runs (127 to 129 atoms): 39 to 805 s each on 16 vCPUs (AMD EPYC, Intel Xeon).", "r²SCAN+rVV10 single point, with a search for lower electronic states, 9 runs (127 to 129 atoms): 58 to 194 s each on 16 vCPUs (AMD EPYC, AMD EPYC 9755, Intel Xeon).", "r²SCAN+rVV10 relaxation of a molecule in the DFT code, with the learned potential PET-MAD choosing the steps, 2 runs (1 to 2 atoms): 11 to 75 s each on 8 vCPUs (AMD EPYC).", "r²SCAN+rVV10 single point of a molecule in the DFT code, with a search for lower electronic states, 2 runs (1 to 2 atoms): 17 to 127 s each on 8 vCPUs (AMD EPYC).", "r²SCAN+rVV10 search for saddles and their ends in the DFT code, with the learned potential PET-MAD choosing the steps (129 atoms): 6,786 s on 16 vCPUs (Intel Xeon).", "search for the lowest product with the learned potential PET-MAD and D3(BJ) (129 atoms): 154 s on 16 vCPUs (AMD EPYC).", "first guesses at the step's saddles with the learned potential PET-MAD and D3(BJ) (129 atoms): 139 s on 16 vCPUs (AMD EPYC).", "relaxations with a learned potential, and not DFT (127 atoms): 9 s on one shared H100.", "checks of the proposed structures with the learned potential PET-MAD and D3(BJ) (129 atoms): 25 s on 8 vCPUs (Intel Xeon).", "rev-vdW-DF2 single point of a molecule in the DFT code, with a search for lower electronic states, 2 runs (1 to 2 atoms): 32 to 102 s each on 8 vCPUs (AMD EPYC, Intel Xeon).", "RPBE single point of a molecule in the DFT code, with a search for lower electronic states, 2 runs (1 to 2 atoms): 8 to 35 s each on 8 vCPUs (AMD EPYC).", "HSE06-D3(BJ) single point of a molecule in the DFT code, with a search for lower electronic states, 2 runs (1 to 2 atoms): 13 to 33 s each on 8 vCPUs (AMD EPYC).", "rev-vdW-DF2 single point, with a search for lower electronic states (128 atoms): 95 s on 16 vCPUs (Intel Xeon).", "RPBE single point, with a search for lower electronic states (128 atoms): 40 s on 16 vCPUs (Intel Xeon).", "HSE06-D3(BJ) single point, with a search for lower electronic states (128 atoms): 717 s on 16 vCPUs (Intel Xeon).", "rev-vdW-DF2 single points on 2 structures in the DFT code, with a search for lower electronic states (129 atoms): 101 s on 16 vCPUs (AMD EPYC).", "RPBE single points on 2 structures in the DFT code, with a search for lower electronic states (129 atoms): 137 s on 16 vCPUs (Intel Xeon).", "HSE06-D3(BJ) single points on 2 structures in the DFT code, with a search for lower electronic states (129 atoms): 955 s on 16 vCPUs (AMD EPYC).", "r²SCAN+rVV10 force constants by finite differences in the DFT code, 3 runs (127 to 129 atoms): 392 to 861 s each on 16 vCPUs (Intel Xeon).", "r²SCAN+rVV10 force constants by finite differences in the DFT code, 2 runs (1 to 2 atoms): 25 to 80 s each on 8 vCPUs (AMD EPYC).", "single points of a molecule or a capped cluster in HSE06-D3(BJ), ωB97M-V, r²SCAN+rVV10, in a triple-zeta basis, in the DFT code, 4 runs (1 to 14 atoms): 4 to 9 s each on 8 vCPUs (AMD EPYC).", "CCSD(T) of a molecule or a capped cluster in a triple-zeta basis, with MP2 in a quadruple-zeta one, in the DFT code, 4 runs (1 to 14 atoms): 3 to 84 s each on 8 vCPUs (AMD EPYC)."]}